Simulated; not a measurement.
{"defect": "a vacancy of O", "place": "5.7 Å into the amorphous HfO₂ from interface 2, the lower cation-terminated (001) face of GaAs under HfO₂", "stack": "HfO₂ on Ga-terminated GaAs(001)", "series": ["the O vacancy in a stack of HfO₂ on Ga-terminated GaAs(001), by its depth at interface 2, the lower cation-terminated (001) face of GaAs under HfO₂"], "model": "The clean cell has 215 atoms and is 11.3 × 11.3 Å in the plane. It repeats 15 Å of GaAs and 13 Å of amorphous HfO₂, with no vacuum. The cell is a periodic stack of 15 Å of GaAs(001), at its own r²SCAN lattice in the plane, and 13 Å of amorphous HfO₂, of about 9.5 g/cm³. The channel's two faces have 30 Ga–O and 2 Ga–H bonds. The film has just enough oxygen to close every shell. The learned potentials NEP89 and PET-MAD melted the film and cooled it over about 160 ps, with restraints that kept the faces' chosen bonds, the layers and a small dipole, and kept it from crystallising. It was chosen from several such quenches for a clean gap and a weak field in the channel, in r²SCAN. r²SCAN made and undid 12 defects in it, to let it settle, and relaxed its atoms and its period. A real interface has many local structures, and this is only one model.", "method": "Plane-wave PAW DFT in our DFT code, with waves that fade out about a cutoff of 510 eV and end at 561, the one k-point (¼, ¼, ¼) and 0.01 eV of Gaussian smearing. The meta-GGA r²SCAN and the screened hybrid HSE06 each relaxed all the atoms, at a fixed lattice. The learned potential PET-MAD, which knows no charge, relaxed 36 starts near this site and proposed 5 forms. Rough neutral single points, and then the relaxed states' orbitals, suggested which charges could be stable with the Fermi level between about -1.6 and 2.8 eV on HSE06's scale below. No charge past ±4 was tried, nor past ±2 in a cell that differs from the clean one only by an O atom or an added H. r²SCAN relaxed the likeliest forms, and some that were built by rule, with the charge +2, +1 or 0. In each charge that it held, it also relaxed any new form among the lowest two that another learned potential found from those forms and 32 or more distortions. That search had two rounds, whose starts and forms are counted together, repeats included. The second had more and other distortions, and handed up to twice as many forms to r²SCAN. HSE06 relaxed the lowest of them and further starts, with the charge +2, +1 or 0. Each charge's lowest state was then solved again, in every functional, with a free spin and a search for lower electronic states. A charge counts only if it stays at the defect. Its periodic images are removed by this study's own solution of Komsa and Pasquarello's model, with a Gaussian charge and a fitted dipole between layers of calculated permittivity, lined up at the far atoms. As a check, HSE06 relaxed each state again in a cell of twice the area, without that search. A layer's band edges are calculated apart, in the same functional on a k-mesh, and lined up by the potential at its inner atoms. They are the bulk material's, and lack a thin layer's confinement, though a monolayer's are those of the lone sheet. A crystal's have r²SCAN's shift from spin–orbit coupling, which nothing else has, and a glass's lie in the tails of its bands. No energy has vibrations or temperature.", "known_errors": "Against 10 measured levels of dangling bonds at Si and SiC under SiO₂, HSE06 was 0.58 eV off on average (28% of the gap). That failed our check, as it did no better between like cases than predicting no change. On Si its +1/0 levels were on average 0.31 eV too low (28%), and its 0/−1 levels 0.13 eV too high (12%). On SiC those of a C adatom over a second-layer C, which may not be the measured centre, were 2.01 eV too high (62%). Against 46 measured levels of main-group defects in bulk crystals, placed in the middle of such stacks' channels, HSE06 gave a value for 43, and was 0.13 eV off on average (7% of the gap). That missed our marks, but beat predicting no change between like cases. Against 24 measured levels of transition metals placed likewise, HSE06 was 0.18 eV off on average (13% of the gap). That passed our check. Against 9 measured levels in insulators, which are less surely assigned, HSE06 gave a value for 7, and was 0.54 eV off on average (8% of the insulator's calculated gap), mostly too low. That missed our marks, but beat predicting no change between like cases. Against 36 measured valence offsets at insulators, HSE06 was 0.73 eV off on average (36% of their size), mostly too low. That missed our marks, but beat predicting no change between like cases. HSE06's isotropic hyperfine couplings were a median of 22% from 9 measured ones. That missed our marks, but beat predicting no change between like cases. This stack's HSE06 barrier for holes from GaAs into amorphous HfO₂, as a mean over its interfaces, is 0.19 eV (8%) under the median of 3 laboratories' measurements, which span 0.8 eV. This stack's HSE06 barrier for electrons from the valence edge of GaAs into amorphous HfO₂, as a mean over its interfaces, is 0.06 eV (2%) over one laboratory's measurement. A 4×4 k-mesh moved r²SCAN's formation energies of seven defects by up to 0.03 eV (about 1%) in a stack on Si that is 12 Å wide, and a Si vacancy's by 0.18 eV (about 5%) in one of 11 Å. The search for forms had one round unless the method says two, and it can miss a lower one, above all in a glass. After one round, a harder search put some charge over 0.1 eV lower in r²SCAN in 18 of 70 random defects, by 0.55 eV on average (19% of those formation energies) and up to 1.3. After two, a third round did so in 8 of 50 others, by 0.47 eV on average (23% of those formation energies) and up to 1.0. A state with fewer than two unpaired electrons had our DFT code's light search for lower electronic states, and its standard one lowered none of 180 such states. In 139 defects, VASP's r²SCAN levels on the same structures differed by 0.02 eV on average (0.8% of the first layer's HSE06 gap).", "notes": ["In HSE06's charge +2 every held start rebonded, so that the defect left the site at which it was made, or spread into the glass. A level to a charge that stayed includes that rearrangement, which needn't be undone when the carrier returns.", "A cell of twice the area moves HSE06's energy of charge +1 by +0.19 eV, so the values aren't converged to better than that.", "No vacancy was annealed. An ionic glass can close up around an ionised one, so charge +2 may reach lower forms, which would raise its levels. In two bulk cells of amorphous IGZO, anneals gained 0.5 to 0.9 eV, though much of that may have been the glass's own ageing.", "The defect may have further levels in its own layer's wider gap, since a charge whose orbital lies in the bands of GaAs can't be kept on it here.", "A level within about 1 eV of an edge of amorphous HfO₂ may be that of a carrier which the glass traps by itself, beside the defect.", "At a level outside the gap of GaAs, one of the two charges would in time give its carrier to those bands. It stays at the defect here, since this thin cell's gap is wider or its own atoms hold it."], "conventions": "Edges, levels and orbitals count from each functional's own valence edge of GaAs, where that layer comes nearest to the defect. A formation energy has the Fermi level there, and exchanges atoms with O₂ molecules. Atoms keep their numbers in the clean stack. The near atoms' places count from the defect's centre, with z across the layers. Each is at its periodic image nearest that, so a bond may cross the cell's edge. An IAO charge is an atom's charge in our DFT code's intrinsic atomic orbitals. A distortion includes any shift of whole layers against each other, which so small a cell can exaggerate.", "the_site_in_the_clean_stack_in_HSE06": {"atoms": [{"atom": "O120", "bonds_angstrom": ["Hf 2.009", "Hf 2.089", "Hf 2.593"], "bond_angles_degrees": [103.2, 116.6, 139.5], "iao_charge": -0.81}], "distances_between_its_neighbours_angstrom": [3.21, 3.99, 4.32]}, "band_edges_eV": {"HSE06": {"GaAs": {"valence": 0.0, "conduction": 1.25}, "amorphous HfO₂": {"valence": -2.16, "conduction": 3.4}}, "r²SCAN": {"GaAs": {"valence": 0.0, "conduction": 0.85}, "amorphous HfO₂": {"valence": -1.63, "conduction": 2.81}}, "G₀W₀ from HSE06, in the bulk crystal, on HSE06's scale, with no like correction to the defect's levels": {"known_error": "G₀W₀'s edges aren't shown to be better than the hybrids'. It has no vertex terms or vibrations, its gap of Si is 1.41 eV, or 26% over the 1.12 measured at room temperature, and a start from r²SCAN made seven crystals' gaps 6 to 15% narrower.", "GaAs": {"valence": -0.58, "conduction": 0.91}}}, "lowest held charges as the Fermi level rises through the gap of GaAs": {"HSE06": ["+2"], "r²SCAN": ["+2"]}, "charge_states": [{"charge": "+2", "in_HSE06": {"net_spin_moment_mu_B": 0, "atoms": [{"atom": "Hf127", "bonds_angstrom": {"O132": 2.021, "O147": 2.032, "O170": 2.043, "O140": 2.177, "O179": 2.216, "O214": 2.234}, "iao_charge": 1.61, "iao_charge_in_the_clean_stack": 1.56}, {"atom": "Hf182", "bonds_angstrom": {"O172": 1.973, "O190": 2.044, "O183": 2.065, "O158": 2.09, "O170": 2.155, "O175": 2.197}, "iao_charge": 1.55, "iao_charge_in_the_clean_stack": 1.5}, {"atom": "Hf169", "bonds_angstrom": {"O149": 1.977, "O176": 2.048, "O175": 2.05, "O202": 2.125, "O146": 2.151, "O138": 2.206}, "iao_charge": 1.52, "iao_charge_in_the_clean_stack": 1.57}, {"atom": "O103", "bonds_angstrom": {"Ga6": 1.908, "Ga5": 1.909, "Hf185": 2.203}, "bond_angles_degrees": [108.7, 119.0, 130.7], "iao_charge": -0.8, "iao_charge_in_the_clean_stack": -0.81}, {"atom": "Hf212", "bonds_angstrom": {"O171": 1.978, "O210": 2.022, "O175": 2.058, "O214": 2.096, "O109": 2.12, "O138": 2.559}, "iao_charge": 1.53, "iao_charge_in_the_clean_stack": 1.56}, {"atom": "O138", "bonds_angstrom": {"Hf131": 2.128, "Hf200": 2.166, "Hf169": 2.206, "Hf212": 2.559}, "bond_angles_degrees": [86.0, 86.1, 97.6, 115.3, 137.5, 138.8], "iao_charge": -0.82, "iao_charge_in_the_clean_stack": -0.78}, {"atom": "Hf194", "bonds_angstrom": {"O176": 2.033, "O105": 2.092, "O164": 2.102, "O178": 2.105, "O154": 2.162, "O108": 2.197}, "iao_charge": 1.62, "iao_charge_in_the_clean_stack": 1.64}, {"atom": "Hf145", "bonds_angstrom": {"O186": 2.001, "O167": 2.019, "O155": 2.033, "O144": 2.111, "O211": 2.168, "O184": 2.203}, "iao_charge": 1.57, "iao_charge_in_the_clean_stack": 1.6}], "distances_across_the_defect_angstrom": {"Hf127–Hf182": 3.73, "Hf182–Hf169": 3.94, "Hf127–Hf169": 4.87}, "new_bonds_angstrom": {"H96–Hf189": 2.18, "Hf118–O139": 2.79, "Hf127–O214": 2.23, "Hf131–O210": 2.74, "O138–Hf212": 2.56, "Hf169–O202": 2.13}, "broken_bonds_angstrom": {"O103–Hf212": 3.73, "O138–Hf194": 3.4, "Hf145–O202": 3.53, "Hf169–O214": 3.72, "O175–Hf185": 3.36, "Hf189–O204": 3.57}, "largest_move_of_a_host_atom_angstrom": {"within 5 Å": 1.61, "beyond": 0.87}, "included_correction_for_periodic_images_eV": 0.15, "near_atoms_angstrom": {"O175": [-0.26, -0.14, 1.59], "O170": [1.82, -0.33, -0.95], "Hf182": [1.2, -1.54, 0.73], "O214": [0.49, 2.12, 0.59], "Hf127": [1.0, 1.46, -1.48], "O183": [-0.04, -0.49], "O204": [-1.85, -0.79, -2.04], "Hf169": [-2.3, -0.06, 1.76], "Hf212": [0.44, 1.51, 2.6], "O149": [-2.8, -1.48, 0.49], "O147": [-0.16, 1.03, -3.09], "Hf160": [-2.0, -2.49, -1.05], "O146": [-3.3, 0.87, 0.1], "O172": [0.92, -2.29, 2.53], "O158": [3.07, -0.98, 1.48], "O138": [-2.0, 2.1, 2.09], "O179": [3.04, 1.93, -0.75], "O190": [2.44, -2.95, -0.09], "O132": [1.09, 3.48, -1.46], "O140": [2.42, 1.2, -3.11], "O202": [-2.14, -1.73, 3.07], "O171": [2.19, 1.07, 3.4], "Hf200": [-3.19, 2.82, 0.43], "O109": [-0.81, 1.5, 4.31], "Hf185": [-0.5, -2.6, 3.85], "O210": [0.83, 3.39, 3.23], "O167": [-2.37, -4.21, 0.13], "O176": [-3.98, 0.1, 2.91], "O184": [-1.13, 4.59, 2.05], "O186": [-0.91, -4.34, 2.87], "O164": [4.67, 0.99, 2.29], "O103": [0.22, -1.09, 5.27], "Hf131": [-1.86, 3.43, 3.75], "O178": [-4.9, 2.64, 1.59], "Ga5": [-0.59, 0.52, 5.9], "Hf145": [-2.54, -5.05, 1.95], "O144": [-3.47, 4.95, 0.6], "Hf194": [-5.08, 1.72, 3.47], "O155": [-4.11, -4.09, 2.81], "O108": [-3.52, 2.63, 4.72], "O211": [-3.36, 4.78, 3.29], "Ga6": [1.71, -1.81, 6.23], "O105": [5.03, 0.52, 4.68], "O154": [5.09, 3.49, 3.86]}}, "change of HSE06's formation energy in a cell of twice the area, eV": 0.1}, {"charge": "+1", "formation_energy_eV": {"HSE06": 3.74, "r²SCAN": 4.21}, "in_HSE06": {"net_spin_moment_mu_B": 1, "atoms": [{"atom": "Hf127", "bonds_angstrom": {"O147": 2.056, "O170": 2.068, "O132": 2.088, "O179": 2.203, "O214": 2.288, "O140": 2.403}, "iao_charge": 1.38, "iao_charge_in_the_clean_stack": 1.56}, {"atom": "Hf182", "bonds_angstrom": {"O172": 2.025, "O183": 2.057, "O190": 2.095, "O158": 2.113, "O170": 2.157, "O175": 2.293}, "iao_charge": 1.42, "iao_charge_in_the_clean_stack": 1.5}, {"atom": "Hf169", "bonds_angstrom": {"O149": 1.986, "O175": 2.031, "O176": 2.043, "O202": 2.14, "O146": 2.149, "O138": 2.208}, "iao_charge": 1.52, "iao_charge_in_the_clean_stack": 1.57}, {"atom": "O103", "bonds_angstrom": {"Ga6": 1.907, "Ga5": 1.913, "Hf185": 2.234}, "bond_angles_degrees": [108.0, 118.2, 132.1], "iao_charge": -0.8, "iao_charge_in_the_clean_stack": -0.81}, {"atom": "Hf212", "bonds_angstrom": {"O171": 1.982, "O175": 2.017, "O210": 2.045, "O214": 2.045, "O109": 2.133, "O138": 2.61}, "iao_charge": 1.51, "iao_charge_in_the_clean_stack": 1.56}, {"atom": "O138", "bonds_angstrom": {"Hf131": 2.122, "Hf200": 2.161, "Hf169": 2.208, "Hf212": 2.61}, "bond_angles_degrees": [84.5, 85.8, 97.3, 116.1, 138.3, 138.8], "iao_charge": -0.82, "iao_charge_in_the_clean_stack": -0.78}, {"atom": "Hf194", "bonds_angstrom": {"O176": 2.035, "O105": 2.094, "O164": 2.099, "O178": 2.1, "O154": 2.163, "O108": 2.195}, "iao_charge": 1.62, "iao_charge_in_the_clean_stack": 1.64}, {"atom": "Hf145", "bonds_angstrom": {"O186": 1.998, "O167": 2.017, "O155": 2.04, "O144": 2.112, "O211": 2.167, "O184": 2.207}, "iao_charge": 1.57, "iao_charge_in_the_clean_stack": 1.6}], "distances_across_the_defect_angstrom": {"Hf127–Hf182": 3.38, "Hf182–Hf169": 3.92, "Hf127–Hf169": 4.74}, "new_bonds_angstrom": {"O103–Hf185": 2.23, "H112–Hf113": 2.24, "Hf127–O214": 2.29, "O138–Hf212": 2.61, "Hf169–O202": 2.14, "O175–Hf182": 2.29}, "broken_bonds_angstrom": {"O103–Hf212": 3.63, "O138–Hf194": 3.35, "Hf145–O202": 3.48, "O161–Hf189": 2.97, "Hf169–O214": 3.69, "O175–Hf185": 3.05, "Hf189–O204": 3.5}, "largest_move_of_a_host_atom_angstrom": {"within 5 Å": 1.39, "beyond": 0.85}, "hirshfeld_spins": {"Hf127": 0.42, "Hf182": 0.27}, "hyperfine_couplings_MHz": [{"atom": "Hf127", "isotope": "Hf-177", "isotropic": 238.9, "principal_values": [222.3, 234.0, 260.4]}, {"atom": "Hf182", "isotope": "Hf-177", "isotropic": 80.0, "principal_values": [67.5, 76.4, 96.0]}, {"atom": "O175", "isotope": "O-17", "isotropic": -23.4, "principal_values": [-27.3, -21.7, -21.1]}, {"atom": "O170", "isotope": "O-17", "isotropic": -14.3, "principal_values": [-22.4, -10.5, -10.0]}], "localised_orbitals": [{"eV": 1.35, "spin": "up", "filling": 1.0, "share_on_the_near_atoms": 0.87, "largest_shares": {"Hf127": 0.35, "Hf182": 0.2, "O170": 0.09, "O175": 0.07}}], "included_correction_for_periodic_images_eV": 0.03, "near_atoms_angstrom": {"O175": [-0.29, -0.15, 1.85], "Hf182": [1.17, -1.42, 0.62], "Hf127": [0.98, 1.31, -1.36], "O214": [0.49, 2.13, 0.72], "O170": [2.02, -0.45, -1.11], "O183": [-0.04, -2.63, -0.52], "O204": [-1.87, -0.81, -2.08], "Hf169": [-2.32, -0.03, 1.77], "Hf212": [0.43, 1.54, 2.68], "O149": [-2.79, -1.45, 0.46], "O147": [-0.1, 0.97, -3.07], "Hf160": [-2.0, -2.48, -1.05], "O146": [-3.3, 0.89, 0.1], "O172": [0.92, -2.32, 2.41], "O158": [3.04, -0.92, 1.46], "O179": [3.01, 1.88, -0.72], "O138": [-2.05, 2.13, 2.13], "O190": [2.43, -2.92, -0.12], "O132": [1.04, 3.4, -1.41], "O202": [-2.21, -1.76, 3.04], "O171": [2.21, 1.12, 3.45], "O140": [2.51, 1.2, -3.21], "Hf200": [-3.21, 2.83, 0.44], "Hf185": [-0.48, -2.54, 3.74], "O109": [-0.85, 1.6, 4.39], "O167": [-2.38, -4.2, 0.13], "O210": [0.84, 3.44, 3.32], "O176": [-4.0, 0.12, 2.92], "O184": [-1.14, 4.61, 2.07], "O186": [-0.93, -4.32], "O164": [4.68, 0.99, 2.29], "O103": [0.2, -1.03, 5.24], "Hf131": [-1.88, 3.47, 3.77], "O178": [-4.92, 2.66, 1.59], "Ga5": [-0.61, 0.56, 5.92], "Hf145": [-2.56, -5.04, 1.95], "O144": [-3.5, 4.98, 0.59], "Hf194": [-5.09, 1.74, 3.47], "O155": [-4.15, -4.09, 2.81], "O108": [-3.55, 2.66, 4.74], "Ga6": [1.68, -1.78, 6.2], "O211": [-3.39, 4.8, 3.29], "O105": [5.01, 0.56, 4.68], "O154": [5.08, 3.52, 3.87]}}, "change of HSE06's formation energy in a cell of twice the area, eV": 0.19, "higher_forms_without_the_electronic_search": {"r²SCAN": [{"eV_higher": 0.87, "net_spin_moment_mu_B": 1, "broken_bonds_angstrom": {"Hf145–O184": 2.98, "O161–Hf189": 2.95}}]}}, {"charge": "0", "formation_energy_eV": {"HSE06": 6.59, "r²SCAN": 6.86}, "in_HSE06": {"net_spin_moment_mu_B": 0, "atoms": [{"atom": "Hf127", "bonds_angstrom": {"O147": 1.997, "O132": 2.043, "O170": 2.051, "O140": 2.258, "O179": 2.261}, "iao_charge": 1.22, "iao_charge_in_the_clean_stack": 1.56}, {"atom": "Hf182", "bonds_angstrom": {"O172": 1.98, "O183": 2.051, "O190": 2.058, "O158": 2.087, "O170": 2.128}, "iao_charge": 1.23, "iao_charge_in_the_clean_stack": 1.5}, {"atom": "Hf169", "bonds_angstrom": {"O175": 2.014, "O176": 2.059, "O149": 2.063, "O146": 2.197, "O138": 2.233, "O214": 2.284}, "iao_charge": 1.46, "iao_charge_in_the_clean_stack": 1.57}], "distances_across_the_defect_angstrom": {"Hf127–Hf182": 3.28, "Hf182–Hf169": 4.11, "Hf127–Hf169": 4.53}, "largest_move_of_a_host_atom_angstrom": {"within 5 Å": 0.14, "beyond": 0.06}, "localised_orbitals": [{"eV": 1.26, "spin": "both", "filling": 1.0, "share_on_the_near_atoms": 0.89, "largest_shares": {"Hf127": 0.29, "Hf182": 0.24, "O214": 0.08, "Hf169": 0.05}}], "included_correction_for_periodic_images_eV": 0.0, "near_atoms_angstrom": {"Hf127": [0.96, 0.99, -1.59], "Hf182": [1.35, -1.57, 0.44], "O214": [-0.44, 1.78, 1.71], "O170": [2.07, -0.72, -1.38], "Hf169": [-2.13, 0.25, 1.63], "O183": [0.04, -2.83, -0.5], "O149": [-1.27, 0.34], "O172": [0.83, -2.15, 2.26], "O132": [0.97, 2.94, -0.99], "Hf160": [-1.85, -2.5, -1.01], "O175": [-0.97, -0.48, 3.11], "O147": [-0.19, 0.79, -3.21], "O146": [-3.31, 0.98, -0.07], "O179": [2.99, 1.59, -0.8], "O204": [-1.85, -1.37, -2.67], "O158": [3.15, -1.03, 1.34], "Hf212": [0.34, 1.14, 3.48], "O190": [2.51, -3.13, -0.23], "O140": [2.44, 1.1, -3.29], "O138": [-2.88, 2.21, 2.39], "O176": [-3.85, -0.09, 2.71]}}, "change of HSE06's formation energy in a cell of twice the area, eV": -0.01}], "to_add_to_HSE06's_formation_energies_eV": {"with O from amorphous HfO₂ that is in equilibrium with the element Hf": -5.2}, "agreement_of_the_functionals": {"formation_energies_of_one_sign": "3 of 3"}, "run_times": ["r²SCAN relaxation in our DFT code (215 atoms): 188 s on 16 vCPUs (AMD EPYC).", "search of the defect's forms with the learned potential PET-MAD, 2 runs (214 atoms): 258 to 330 s each on 16 vCPUs (AMD EPYC, Intel Xeon).", "r²SCAN single point with a search for lower states in our DFT code (215 atoms): 187 s on 32 vCPUs (AMD EPYC).", "r²SCAN rough single points on the proposed forms in our DFT code, 2 runs (214 atoms): 291 to 584 s each on 16 vCPUs (AMD EPYC 9755, Intel Xeon).", "r²SCAN relaxation in our DFT code, 11 runs (214 to 215 atoms): 16 to 45 s each on one H100.", "relaxations with a learned potential, and not DFT, 6 runs (214 atoms): 6 to 15 s each on one shared H100.", "r²SCAN single point with a search for lower states in our DFT code, 3 runs (214 atoms): 19 to 34 s each on one H100.", "HSE06 relaxation in our DFT code (215 atoms): 30 s on one H200.", "HSE06 single point with a search for lower states in our DFT code (215 atoms): 75 s on one H200.", "HSE06 relaxation in our DFT code, 7 runs (214 to 430 atoms): 24 to 166 s each on one H100.", "HSE06 single point with a search for lower states in our DFT code, 5 runs (214 atoms): 60 to 83 s each on one H100.", "HISS single point with a search for lower states in our DFT code, 3 runs (214 atoms): 85 to 107 s each on one H100.", "HISS single point with a search for lower states in our DFT code (215 atoms): 84 s on one H200.", "TASK single point with a search for lower states in our DFT code, 3 runs (214 atoms): 19 to 41 s each on one H100.", "TASK single point with a search for lower states in our DFT code (215 atoms): 180 s on 32 vCPUs (AMD EPYC)."]}